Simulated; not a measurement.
{"formula": "Al4SnSe7", "space_group": "Pc", "property": "point defect", "of": {"defect": "F on Se's site", "site": ["Se", "2a", 0.3669, 0.4165, 0.693]}, "method": {"name": "r²SCAN+rVV10 supercell at one k-point, searched from several starting structures in PBEsol, corrected for its size, and set against HSE06's band edges", "program": "VASP 6.6.1, with our DFT code for the band edges and the permittivity, and pydefect 0.10.1 for the correction"}, "notes": ["The remaining notes are on the crystal's structure and ground state.", "The gap in r²SCAN+rVV10 is typically 20 to 30% too narrow, by our tests."], "caution": "Some of these results are doubtful; see the notes after them.", "values": {"host_band_gap_eV": 3.21, "stable_charges": [1, -1], "further_charges_may_be_stable": true, "transition_levels": [{"charges": "+1/-1", "above_valence_band_eV": 2.28, "below_conduction_band_eV": 0.93}], "formation_energy_with_fermi_level_at_valence_band_top_eV": {"+1": -0.21, "-1": 4.34}, "formation_energy_with_fermi_level_in_mid_gap_eV": 1.39, "growth_for_these_energies": {"favours_the_defect": "most", "chemical_potentials_from_elements_at_0_K_eV": {"F": -4.9, "Se": -1.04}, "in_equilibrium_with": ["elemental Sn", "solid Al₂Se₃ (structure by analogy)", "solid AlF₃ from the Materials Project"]}}, "structure": {"cell": {"a": 7.597, "b": 6.685, "c": 13.022, "beta": 106.45}, "sites": [["Al", "2a", 0, 0.0598, 0], ["Al", "2a", 0.2489, 0.4235, 0.5067], ["Al", "2a", 0.3708, 0.2467, 0.2404], ["Al", "2a", 0.5041, 0.0722, 0.0025], ["Sn", "2a", 0.8457, 0.3657, 0.1917], ["Se", "2a", 0.0914, 0.0582, 0.1922], ["Se", "2a", 0.2144, 0.2437, 0.9266], ["Se", "2a", 0.3669, 0.4165, 0.693], ["Se", "2a", 0.4807, 0.2654, 0.4364], ["Se", "2a", 0.6058, 0.053, 0.1946], ["Se", "2a", 0.7304, 0.2618, 0.9534], ["Se", "2a", 0.958, 0.2732, 0.4354]], "relaxed_in": "r²SCAN+rVV10", "starting_structure": "a guess, made by putting other elements into another crystal's structure, and relaxing or resizing it with learned potentials"}, "ground_state": {"method": "r²SCAN+rVV10", "program": "our DFT code", "energy_above_hull_meV_per_atom": 0, "magnetic_order": "none"}, "notes_on_the_results": {"notes": ["Charges from +1 to −1 were calculated, in a supercell of 48 atoms whose images lie 10.1 Å apart. There, at one mean-value k-point, away from Γ, VASP relaxed 14 defect structures with PBEsol, and then, with r²SCAN+rVV10, the best at each charge that the defect held. A relaxation stops, often at its first step in the second functional, once it is predicted to gain under 4 meV more in the first or 8 meV in the second, and that gain is counted. One that runs out of steps may have up to 50 meV left. The size correction (after Kumagai and Oba) uses a static permittivity of 7.3 to 19.4 by axis. Of three sites it is on the one that is lowest at a charge of +1, by 0.26 and 1.02 eV in PBEsol. Its other charges were started only there, and on another site its levels may differ. Of the seven sites that Se has, only three were calculated.", "Aligned by the mean electrostatic potential, HSE06's valence-band top lies 0.26 eV below r²SCAN+rVV10's, and its conduction-band bottom 0.16 eV above r²SCAN+rVV10's, whose gap is 2.79 eV with the supercell's settings. These values leave out spin–orbit coupling, which narrows the ground state's gap by 0.07 eV. Unless it is said below, a deep level stays put while those edges move, so its depth changes by that edge's shift.", "The level (+1/−1) takes more than one electron at once, but there the charge 0 lies 0.04 eV higher with its electron self-trapped (and its self-interaction taken out), so near that a negative U isn't shown.", "At a charge of +1, it has 2 Al at 1.85 Å, where Se had 2 Al at 2.33 Å, and lies 0.8 Å off the site. At a charge of −1, it has 1 Al at 1.74 Å, where Se had 2 Al at 2.33 Å (of which 1 Al is now 3.24 Å away), and lies 1.9 Å off the site, and one Al atom has moved 0.8 Å towards the defect's site.", "The following capture's numbers are only for information, and aren't settled, since one of its two states is never stable. At a charge of 0 the defect can capture a hole from the valence-band top, which frees 2.32 eV. The atoms then move, by 9.3 amu^½ Å in mass-weighted distance, and give 1.24 eV to phonons, so the emission peaks at 1.08 eV. Of that relaxation, 0.13 eV is the correction for the cell's size, mostly for the ions' polarisation beyond it. The motion and its forces are only those within the cell. By the forces that set off that motion, the phonons' mean energy is 24 meV, and so the Huang–Rhys factor is 51. That makes the band 0.41 eV wide at half its height in the cold, and 0.62 eV at 300 K. The two states' parabolas cross 0.23 eV up, which is the classical barrier to capture without light. Any error in HSE06's gap passes into these energies. This capture is at the level (+1/0), 2.32 eV above the valence-band top and 0.89 eV below the conduction-band bottom. That isn't among the levels above, since the state at a charge of 0 misses being stable by 0.04 eV where it comes nearest. In that state the electron traps itself. 34% of its orbital is on one Sn, with 34% in all on three Se and 13% on one Al, up to 4.5 Å away. The Sn's 4 bonds to Se, of 2.79 to 3.19 Å, change by between −0.28 and +0.38 Å. The Sn moves 0.62 Å relative to those neighbours.", "At a charge of −1 at least one starting structure didn't settle, or rearranged the whole cell, and is left out.", "With the Fermi level at the valence-band top, the formation energy is 2.11 eV at a charge of 0. By these runs that charge is never stable.", "F₂ is taken as no richer than at 1000 K and 1 bar, and all else is at 0 K. With the Fermi level less than 0.21 eV above the valence-band top its energy is below zero, so it would form until it had pushed the Fermi level back.", "Only the nearest neighbours are listed, so longer bonds may be left out. HSE06 often makes so wide a gap too narrow, by a few tenths of an eV or, in the widest, by over 2 eV, so levels may lie further from one edge or both than is given, and one just inside the true gap may be missed. The edges' error also passes into the formation energies of charged states, and of those with a shallow or localised carrier."], "on_the_method": {"known_error": "Twenty donors' levels were 0.15 eV from measured ones on average, but the seven deeper than 0.1 eV were 0.4 off and the worst 1.4; formation energies were 0.5 eV off for Schottky and Frenkel pairs, nearly all in halides, and a like calculation of neutral oxygen vacancies was 0.8 eV off."}}, "run_times": {"this_property": ["Our DFT code, r²SCAN single point (24 atoms, 18 k-points): 26 s on 4 vCPUs (AMD EPYC).", "Our DFT code, r²SCAN single point (24 atoms, 72 k-points): 26 s on 16 vCPUs (AMD EPYC).", "Our DFT code, r²SCAN single point with band energies, 5 runs (24 atoms): from 15 s (18 k-points, bands at 8 k-points) to 51 s (18 k-points, bands at 69 k-points) on 16 vCPUs (AMD EPYC), summing to 2.4 min.", "Our DFT code, HSE06 single point with band energies (24 atoms, 18 k-points, bands at 5 k-points): 4.8 min on 32 vCPUs (AMD EPYC).", "Our DFT code, r²SCAN DFPT Γ-point phonons, permittivity and Born charges with their ground state (24 atoms, 18 k-points, further k-points of its own for the field's response): 2.7 min on 16 vCPUs (AMD EPYC).", "Our DFT code, r²SCAN DFPT Γ-point phonons with their ground state (24 atoms, 60 k-points): 3.5 min on 16 vCPUs (AMD EPYC).", "pydefect, finite-size charge corrections, 17 runs: 2 to 4 s each on 4 vCPUs, summing to 41 s.", "Its runs, timed or not, include those on the perfect crystal, and any on an element, but not those behind its hull of competing phases."]}}